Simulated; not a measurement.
{"formula": "C26H38CuN4O8", "space_group": "P1", "property": "electric field gradients and quadrupole couplings", "method": {"name": "r²SCAN+rVV10", "program": "dft", "known_error": "In our tests on 74 crystals, none a known magnet or with a U, 83 quadrupole couplings lay typically 10% from the measured ones, but small ones can be far off, and in four salts with nearly degenerate d orbitals Fe's Mössbauer splittings were mostly 1.6 to 3 times too large."}, "notes": ["The gradients are for atoms at rest. Vzz is the tensor's principal value of largest size. A coupling is the size of eQVzz/h, for the isotope's tabulated quadrupole moment Q (Stone, IAEA, INDC(NDS)-0833, 2021). A site's number counts its element's sites in the structure's order.", "The gradients are those of the magnetic state, whose order, uneven filling of the orbitals or slight distortion can give a site a gradient or an asymmetry that the structure's symmetry forbids. Where it makes a site's atoms differ, the largest is given. An NQR line leaves out the hyperfine field of that order, which would split it.", "Our tests had no ²H, and no ¹⁴N in a molecule. Where water or a CH₃, NH₃ or NH₄ group turns, a measured coupling is an average, and can be far smaller.", "The remaining notes are on the crystal's structure and ground state.", "r²SCAN binds monovalent Cu in oxides too weakly against divalent Cu and the metal, by about 0.1 eV for each Cu atom in our test against measurement. So it makes Cu₂O unstable against CuO and Cu, though the real one is stable.", "Without a U, the gap in r²SCAN+rVV10 of a compound with moments on an open d shell can be several times too narrow.", "r²SCAN+rVV10 can choose the wrong magnetic order, or give one to a crystal that really has none."], "caution": "Some of these results are doubtful; see the notes after them.", "structure": {"cell": {"a": 6.471, "b": 10.142, "c": 10.527, "alpha": 90.88, "beta": 81.61, "gamma": 87.14}, "sites": [["N", "1a", 0.0035, 0.0043, 0.0068], ["N", "1a", 0.0312, 0.1847, 0.8994], ["N", "1a", 0.5195, 0.575, 0.3411], ["N", "1a", 0.5576, 0.6292, 0.5354], ["H", "1a", 0.0734, 0.1725, 0.5178], ["H", "1a", 0.0604, 0.8319, 0.0956], ["H", "1a", 0.0988, 0.0813, 0.6558], ["H", "1a", 0.1319, 0.356, 0.8159], ["H", "1a", 0.0896, 0.9941, 0.2832], ["H", "1a", 0.0701, 0.8677, 0.7324], ["H", "1a", 0.0802, 0.6944, 0.724], ["H", "1a", 0.0913, 0.4872, 0.1029], ["H", "1a", 0.0578, 0.3247, 0.1569], ["H", "1a", 0.1514, 0.7875, 0.5827], ["H", "1a", 0.2573, 0.2178, 0.6173], ["H", "1a", 0.1424, 0.466, 0.3346], ["H", "1a", 0.2588, 0.5767, 0.4917], ["H", "1a", 0.331, 0.9515, 0.9992], ["H", "1a", 0.2935, 0.3653, 0.0602], ["H", "1a", 0.3652, 0.1856, 0.8638], ["H", "1a", 0.2797, 0.2254, 0.3102], ["H", "1a", 0.3833, 0.7901, 0.8162], ["H", "1a", 0.4224, 0.9895, 0.6849], ["H", "1a", 0.433, 0.3236, 0.3954], ["H", "1a", 0.5046, 0.8922, 0.5449], ["H", "1a", 0.4878, 0.9057, 0.1813], ["H", "1a", 0.5189, 0.2807, 0.2314], ["H", "1a", 0.5457, 0.5058, 0.1551], ["H", "1a", 0.5065, 0.0069, 0.3164], ["H", "1a", 0.5648, 0.0705, 0.1621], ["H", "1a", 0.5955, 0.2865, 0.7462], ["H", "1a", 0.6632, 0.6548, 0.7078], ["H", "1a", 0.661, 0.8947, 0.6707], ["H", "1a", 0.6841, 0.2012, 0.6002], ["H", "1a", 0.7105, 0.1225, 0.745], ["H", "1a", 0.7285, 0.1169, 0.9713], ["H", "1a", 0.808, 0.8411, 0.2691], ["H", "1a", 0.8342, 0.5985, 0.2503], ["H", "1a", 0.8853, 0.6661, 0.5003], ["H", "1a", 0.9348, 0.369, 0.6487], ["H", "1a", 0.8557, 0.0456, 0.3842], ["H", "1a", 0.9274, 0.1276, 0.2391], ["Cu", "1a", 0.5684, 0.61, 0.9574], ["C", "1a", 0.1018, 0.1808, 0.6173], ["C", "1a", 0.1592, 0.7814, 0.6858], ["C", "1a", 0.2142, 0.0219, 0.9739], ["C", "1a", 0.231, 0.135, 0.9066], ["C", "1a", 0.1714, 0.4006, 0.1377], ["C", "1a", 0.2679, 0.4306, 0.2583], ["C", "1a", 0.3024, 0.667, 0.1903], ["C", "1a", 0.3851, 0.781, 0.7123], ["C", "1a", 0.4001, 0.5308, 0.7363], ["C", "1a", 0.382, 0.3082, 0.3021], ["C", "1a", 0.4201, 0.5931, 0.4604], ["C", "1a", 0.4196, 0.5416, 0.23], ["C", "1a", 0.5007, 0.8958, 0.6493], ["C", "1a", 0.5117, 0.6499, 0.6743], ["C", "1a", 0.5789, 0.9816, 0.2182], ["C", "1a", 0.7182, 0.2178, 0.6977], ["C", "1a", 0.7269, 0.6012, 0.3387], ["C", "1a", 0.7506, 0.6353, 0.4609], ["C", "1a", 0.7866, 0.8106, 0.0081], ["C", "1a", 0.8177, 0.396, 0.9058], ["C", "1a", 0.8061, 0.9334, 0.2171], ["C", "1a", 0.8954, 0.1034, 0.9604], ["C", "1a", 0.9338, 0.2725, 0.6939], ["C", "1a", 0.9223, 0.8931, 0.0821], ["C", "1a", 0.9279, 0.0311, 0.2842], ["C", "1a", 0.9868, 0.304, 0.8293], ["O", "1a", 0.1776, 0.7267, 0.2742], ["O", "1a", 0.3321, 0.4485, 0.6678], ["O", "1a", 0.3373, 0.6984, 0.0721], ["O", "1a", 0.3789, 0.5286, 0.8585], ["O", "1a", 0.7062, 0.8561, 0.9172], ["O", "1a", 0.7098, 0.3599, 0.0049], ["O", "1a", 0.7623, 0.6953, 0.0533], ["O", "1a", 0.801, 0.5087, 0.8547]], "relaxed_in": "r²SCAN+rVV10", "starting_structure": "a measured one from the Crystallography Open Database"}, "values": {"sites": {"N1": {"Vzz_1e21_V_per_m2": -4.14, "asymmetry": 0.18, "isotope": "14N", "quadrupole_coupling_size_MHz": 2.05, "highest_NQR_line_MHz": 1.63}, "N2": {"Vzz_1e21_V_per_m2": -4.17, "asymmetry": 0.17, "isotope": "14N", "quadrupole_coupling_size_MHz": 2.06, "highest_NQR_line_MHz": 1.63}, "N3": {"Vzz_1e21_V_per_m2": -4.25, "asymmetry": 0.08, "isotope": "14N", "quadrupole_coupling_size_MHz": 2.1, "highest_NQR_line_MHz": 1.62}, "N4": {"Vzz_1e21_V_per_m2": -4.51, "asymmetry": 0.11, "isotope": "14N", "quadrupole_coupling_size_MHz": 2.23, "highest_NQR_line_MHz": 1.74}, "H1": {"Vzz_1e21_V_per_m2": 2.83, "asymmetry": 0.03, "isotope": "2H", "quadrupole_coupling_size_MHz": 0.195, "highest_NQR_line_MHz": 0.148}, "H2": {"Vzz_1e21_V_per_m2": 2.48, "asymmetry": 0.11, "isotope": "2H", "quadrupole_coupling_size_MHz": 0.172, "highest_NQR_line_MHz": 0.133}, "H3": {"Vzz_1e21_V_per_m2": 2.8, "asymmetry": 0.03, "isotope": "2H", "quadrupole_coupling_size_MHz": 0.194, "highest_NQR_line_MHz": 0.146}, "H4": {"Vzz_1e21_V_per_m2": 2.48, "asymmetry": 0.11, "isotope": "2H", "quadrupole_coupling_size_MHz": 0.171, "highest_NQR_line_MHz": 0.133}, "H5": {"Vzz_1e21_V_per_m2": 2.77, "asymmetry": 0.03, "isotope": "2H", "quadrupole_coupling_size_MHz": 0.192, "highest_NQR_line_MHz": 0.145}, "H6": {"Vzz_1e21_V_per_m2": 2.8, "asymmetry": 0.03, "isotope": "2H", "quadrupole_coupling_size_MHz": 0.194, "highest_NQR_line_MHz": 0.147}, "H7": {"Vzz_1e21_V_per_m2": 2.7, "asymmetry": 0.04, "isotope": "2H", "quadrupole_coupling_size_MHz": 0.186, "highest_NQR_line_MHz": 0.141}, "H8": {"Vzz_1e21_V_per_m2": 2.74, "asymmetry": 0.04, "isotope": "2H", "quadrupole_coupling_size_MHz": 0.189, "highest_NQR_line_MHz": 0.144}, "H9": {"Vzz_1e21_V_per_m2": 2.83, "asymmetry": 0.03, "isotope": "2H", "quadrupole_coupling_size_MHz": 0.196, "highest_NQR_line_MHz": 0.148}, "H10": {"Vzz_1e21_V_per_m2": 2.74, "asymmetry": 0.02, "isotope": "2H", "quadrupole_coupling_size_MHz": 0.189, "highest_NQR_line_MHz": 0.143}, "H11": {"Vzz_1e21_V_per_m2": 2.78, "asymmetry": 0.02, "isotope": "2H", "quadrupole_coupling_size_MHz": 0.192, "highest_NQR_line_MHz": 0.145}, "H12": {"Vzz_1e21_V_per_m2": 2.68, "asymmetry": 0.02, "isotope": "2H", "quadrupole_coupling_size_MHz": 0.185, "highest_NQR_line_MHz": 0.14}, "H13": {"Vzz_1e21_V_per_m2": 3.03, "asymmetry": 0.12, "isotope": "2H", "quadrupole_coupling_size_MHz": 0.209, "highest_NQR_line_MHz": 0.163}, "H14": {"Vzz_1e21_V_per_m2": 2.83, "asymmetry": 0.09, "isotope": "2H", "quadrupole_coupling_size_MHz": 0.196, "highest_NQR_line_MHz": 0.151}, "H15": {"Vzz_1e21_V_per_m2": 2.74, "asymmetry": 0.04, "isotope": "2H", "quadrupole_coupling_size_MHz": 0.19, "highest_NQR_line_MHz": 0.144}, "H16": {"Vzz_1e21_V_per_m2": 2.95, "asymmetry": 0.1, "isotope": "2H", "quadrupole_coupling_size_MHz": 0.204, "highest_NQR_line_MHz": 0.158}, "H17": {"Vzz_1e21_V_per_m2": 2.82, "asymmetry": 0.03, "isotope": "2H", "quadrupole_coupling_size_MHz": 0.195, "highest_NQR_line_MHz": 0.148}, "H18": {"Vzz_1e21_V_per_m2": 2.66, "asymmetry": 0.05, "isotope": "2H", "quadrupole_coupling_size_MHz": 0.184, "highest_NQR_line_MHz": 0.14}, "H19": {"Vzz_1e21_V_per_m2": 2.84, "asymmetry": 0.03, "isotope": "2H", "quadrupole_coupling_size_MHz": 0.196, "highest_NQR_line_MHz": 0.148}, "H20": {"Vzz_1e21_V_per_m2": 2.78, "asymmetry": 0.03, "isotope": "2H", "quadrupole_coupling_size_MHz": 0.192, "highest_NQR_line_MHz": 0.145}, "H21": {"Vzz_1e21_V_per_m2": 2.78, "asymmetry": 0.03, "isotope": "2H", "quadrupole_coupling_size_MHz": 0.192, "highest_NQR_line_MHz": 0.145}, "H22": {"Vzz_1e21_V_per_m2": 2.76, "asymmetry": 0.03, "isotope": "2H", "quadrupole_coupling_size_MHz": 0.19, "highest_NQR_line_MHz": 0.144}, "H23": {"Vzz_1e21_V_per_m2": 2.75, "asymmetry": 0.03, "isotope": "2H", "quadrupole_coupling_size_MHz": 0.19, "highest_NQR_line_MHz": 0.144}, "H24": {"Vzz_1e21_V_per_m2": 2.49, "asymmetry": 0.09, "isotope": "2H", "quadrupole_coupling_size_MHz": 0.172, "highest_NQR_line_MHz": 0.133}, "H25": {"Vzz_1e21_V_per_m2": 2.81, "asymmetry": 0.03, "isotope": "2H", "quadrupole_coupling_size_MHz": 0.194, "highest_NQR_line_MHz": 0.147}, "H26": {"Vzz_1e21_V_per_m2": 2.82, "asymmetry": 0.03, "isotope": "2H", "quadrupole_coupling_size_MHz": 0.195, "highest_NQR_line_MHz": 0.147}, "H27": {"Vzz_1e21_V_per_m2": 2.76, "asymmetry": 0.04, "isotope": "2H", "quadrupole_coupling_size_MHz": 0.19, "highest_NQR_line_MHz": 0.145}, "H28": {"Vzz_1e21_V_per_m2": 2.59, "asymmetry": 0.11, "isotope": "2H", "quadrupole_coupling_size_MHz": 0.179, "highest_NQR_line_MHz": 0.139}, "H29": {"Vzz_1e21_V_per_m2": 2.78, "asymmetry": 0.03, "isotope": "2H", "quadrupole_coupling_size_MHz": 0.192, "highest_NQR_line_MHz": 0.146}, "H30": {"Vzz_1e21_V_per_m2": 2.81, "asymmetry": 0.03, "isotope": "2H", "quadrupole_coupling_size_MHz": 0.194, "highest_NQR_line_MHz": 0.147}, "H31": {"Vzz_1e21_V_per_m2": 2.74, "asymmetry": 0.02, "isotope": "2H", "quadrupole_coupling_size_MHz": 0.19, "highest_NQR_line_MHz": 0.143}, "H32": {"Vzz_1e21_V_per_m2": 3.01, "asymmetry": 0.11, "isotope": "2H", "quadrupole_coupling_size_MHz": 0.208, "highest_NQR_line_MHz": 0.162}, "H33": {"Vzz_1e21_V_per_m2": 2.7, "asymmetry": 0.03, "isotope": "2H", "quadrupole_coupling_size_MHz": 0.187, "highest_NQR_line_MHz": 0.141}, "H34": {"Vzz_1e21_V_per_m2": 2.88, "asymmetry": 0.09, "isotope": "2H", "quadrupole_coupling_size_MHz": 0.199, "highest_NQR_line_MHz": 0.154}, "H35": {"Vzz_1e21_V_per_m2": 3.0, "asymmetry": 0.09, "isotope": "2H", "quadrupole_coupling_size_MHz": 0.207, "highest_NQR_line_MHz": 0.16}, "H36": {"Vzz_1e21_V_per_m2": 2.71, "asymmetry": 0.02, "isotope": "2H", "quadrupole_coupling_size_MHz": 0.187, "highest_NQR_line_MHz": 0.141}, "H37": {"Vzz_1e21_V_per_m2": 2.81, "asymmetry": 0.03, "isotope": "2H", "quadrupole_coupling_size_MHz": 0.194, "highest_NQR_line_MHz": 0.147}, "H38": {"Vzz_1e21_V_per_m2": 2.79, "asymmetry": 0.03, "isotope": "2H", "quadrupole_coupling_size_MHz": 0.193, "highest_NQR_line_MHz": 0.146}, "Cu": {"Vzz_1e21_V_per_m2": -6.67, "asymmetry": 0.12, "Vzz_axis": "at 87° to its shortest bond (to O)", "isotope": "63Cu", "quadrupole_coupling_size_MHz": 35.5, "highest_NQR_line_MHz": 17.8}, "C1": {"Vzz_1e21_V_per_m2": 0.6, "asymmetry": 0.59}, "C2": {"Vzz_1e21_V_per_m2": 0.58, "asymmetry": 0.47}, "C3": {"Vzz_1e21_V_per_m2": -2.63, "asymmetry": 0.4}, "C4": {"Vzz_1e21_V_per_m2": -2.44, "asymmetry": 0.52}, "C5": {"Vzz_1e21_V_per_m2": 0.86, "asymmetry": 0.22}, "C6": {"Vzz_1e21_V_per_m2": 0.98, "asymmetry": 0.32}, "C7": {"Vzz_1e21_V_per_m2": 3.46, "asymmetry": 0.35}, "C8": {"Vzz_1e21_V_per_m2": 1.19, "asymmetry": 0.81}, "C9": {"Vzz_1e21_V_per_m2": 3.47, "asymmetry": 0.3}, "C10": {"Vzz_1e21_V_per_m2": 0.64, "asymmetry": 0.31}, "C11": {"Vzz_1e21_V_per_m2": -2.0, "asymmetry": 0.16}, "C12": {"Vzz_1e21_V_per_m2": 3.85, "asymmetry": 0.22}, "C13": {"Vzz_1e21_V_per_m2": 0.61, "asymmetry": 0.32}, "C14": {"Vzz_1e21_V_per_m2": 3.82, "asymmetry": 0.14}, "C15": {"Vzz_1e21_V_per_m2": 0.43, "asymmetry": 0.93}, "C16": {"Vzz_1e21_V_per_m2": 0.42, "asymmetry": 0.71}, "C17": {"Vzz_1e21_V_per_m2": -2.75, "asymmetry": 0.37}, "C18": {"Vzz_1e21_V_per_m2": -2.36, "asymmetry": 0.67}, "C19": {"Vzz_1e21_V_per_m2": 3.56, "asymmetry": 0.33}, "C20": {"Vzz_1e21_V_per_m2": 3.52, "asymmetry": 0.3}, "C21": {"Vzz_1e21_V_per_m2": 1.26, "asymmetry": 0.91}, "C22": {"Vzz_1e21_V_per_m2": -1.98, "asymmetry": 0.19}, "C23": {"Vzz_1e21_V_per_m2": 1.14, "asymmetry": 0.72}, "C24": {"Vzz_1e21_V_per_m2": 4.16, "asymmetry": 0.4}, "C25": {"Vzz_1e21_V_per_m2": 0.56, "asymmetry": 0.59}, "C26": {"Vzz_1e21_V_per_m2": 4.18, "asymmetry": 0.39}, "O1": {"Vzz_1e21_V_per_m2": -13.3, "asymmetry": 0.26, "isotope": "17O", "quadrupole_coupling_size_MHz": 8.22, "highest_NQR_line_MHz": 2.44}, "O2": {"Vzz_1e21_V_per_m2": -13.7, "asymmetry": 0.22, "isotope": "17O", "quadrupole_coupling_size_MHz": 8.45, "highest_NQR_line_MHz": 2.51}, "O3": {"Vzz_1e21_V_per_m2": 10.5, "asymmetry": 0.7, "isotope": "17O", "quadrupole_coupling_size_MHz": 6.52, "highest_NQR_line_MHz": 1.81}, "O4": {"Vzz_1e21_V_per_m2": 10.7, "asymmetry": 0.78, "isotope": "17O", "quadrupole_coupling_size_MHz": 6.65, "highest_NQR_line_MHz": 1.82}, "O5": {"Vzz_1e21_V_per_m2": -13.1, "asymmetry": 0.3, "isotope": "17O", "quadrupole_coupling_size_MHz": 8.08, "highest_NQR_line_MHz": 2.38}, "O6": {"Vzz_1e21_V_per_m2": -13.2, "asymmetry": 0.31, "isotope": "17O", "quadrupole_coupling_size_MHz": 8.18, "highest_NQR_line_MHz": 2.41}, "O7": {"Vzz_1e21_V_per_m2": 9.85, "asymmetry": 0.53, "isotope": "17O", "quadrupole_coupling_size_MHz": 6.1, "highest_NQR_line_MHz": 1.74}, "O8": {"Vzz_1e21_V_per_m2": 10.0, "asymmetry": 0.53, "isotope": "17O", "quadrupole_coupling_size_MHz": 6.21, "highest_NQR_line_MHz": 1.78}}}, "ground_state": {"method": "r²SCAN+rVV10", "program": "dft", "energy_above_hull_meV_per_atom": 153, "magnetic_order": "ferromagnetic", "kind_of_order_is_decided_in_this_method": false}, "notes_on_the_results": {"notes": ["By Löwdin's projections, Cu's d orbitals hold 9.30 electrons, and dxy + dx²−y² − (dxz + dyz)/2 − dz² is −0.58, with z along the axis of Vzz. These counts move charge from anions to cations, so they compare only between sites with like neighbours, and to about 0.03 electron. A positive imbalance makes Vzz more positive, but uneven p orbitals, which aren't counted, often outweigh it.", "Where the asymmetry is near 1, Vzz's sign and axis say little.", "The remaining notes are on the crystal's structure and ground state.", "The crystal's relaxation moved far from the starting structure.", "The magnetic order is undecided, since the lowest states are too close to rank with confidence."]}, "run_times": {"this_property": ["r²SCAN+rVV10 single point with electric field gradients (77 atoms, 64 k-points, spin-polarised): 2.8 min on 16 vCPUs (AMD EPYC).", "r²SCAN+rVV10 single point (77 atoms, 64 k-points, spin-polarised): 3.5 min on 16 vCPUs (AMD EPYC).", "Together these used 1.7 vCPU-hours."]}}